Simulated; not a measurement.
{"formula": "Cs2PdF4", "space_group": "P4/mmm", "property": "relaxed structure and formation energy", "method": {"name": "r²SCAN", "program": "dft", "known_error": "On oxides and halides in our tests, it missed measured formation enthalpies by 0.07 eV per atom and volumes by 1% on average. Its competing phases and elements may have used any of our builds. Put on one zero, their energies agreed within 0.13 meV per atom in nine of ten, but about one magnetic run in fifty ended in another state."}, "notes": ["A learned potential took the relaxation's first steps, and DFT finished it. No distortion of lower symmetry was looked for, except any that an order of spins or orbitals brings, so the crystal may be unstable against one.", "The hull is built from a list of measured and predicted phases of these elements, in the same method. Most of those were relaxed by a learned potential and then loosely by DFT, which in a few left the potential's cell as it was.", "In our tests the cohesive energies of 22 transition metals missed by 0.4 eV per atom on average, and a compound carries its elements' errors in proportion.", "The formation energy is relative to bcc Cs, fcc Pd (ferromagnetic in r²SCAN, unlike the real metal; the moments lower that metal by about 10 meV per Pd atom) and F₂ molecules.", "In our tests on compounds of Rh, Ir, Pd, Pt or Au with oxygen or a halogen, the gap in r²SCAN was typically 30 to 50% narrower than HSE06's, which may itself be too wide."], "values": {"formation_energy_eV_per_atom": -2.384, "energy_above_hull_meV_per_atom": 0, "cohesive_energy_eV_per_atom": 3.67, "band_gap_eV": 2.31, "gap_is_direct": true, "least_direct_gap_eV": 2.31, "density_g_per_cm3": 4.33, "volume_Å3_per_atom": 24.57, "magnetic_order": "none", "dimensions_of_bonding": 3, "is_polar": false, "nearest_neighbours_Å": {"Pd–F": 1.97, "Cs–F": 3.08}, "neighbours": {"Cs": "8 F at 3.08 Å [distorted CsF₈ cube]", "Pd": "4 F at 1.97 Å [PdF₄ square]", "F": "1 Pd at 1.97 Å and 4 Cs at 3.08 Å"}, "shortest_distances_of_other_pairs_Å": {"Cs–Pd": 3.84, "Cs–Cs": 3.98, "Pd–Pd": 3.98}, "lowest_mixture_of_other_formulas": [{"formula": "Cs3PdF5", "space_group": "P4/mbm", "share_of_atoms": 0.514, "formation_energy_eV_per_atom": -2.492, "structure_is_from": "the Materials Project"}, {"formula": "Cs2PdF5", "space_group": "P4/mmm", "share_of_atoms": 0.457, "formation_energy_eV_per_atom": -2.377, "structure_is_from": "Alexandria"}, {"formula": "Pd", "share_of_atoms": 0.029}], "energy_above_that_mixture_meV_per_atom": -16}, "structure": {"cell": {"a": 6.572, "c": 3.982}, "sites": [["Cs", "2e", 0, 0.5, 0.5], ["Pd", "1a", 0, 0, 0], ["F", "4j", 0.2122, 0.2122, 0]], "relaxed_in": "r²SCAN", "before_relaxation": {"source": "a calculated one from the Open Quantum Materials Database", "space_group": "P4/mmm", "cell": {"a": 6.41, "c": 3.835}, "sites": [["Cs", "2e", 0, 0.5, 0.5], ["Pd", "1a", 0, 0, 0], ["F", "4j", 0.2205, 0.2205, 0]]}}, "notes_on_the_results": {"notes": ["Another structure of this formula, one built by analogy with a form of K₂PdF₄, in space group C2/m, lies 12 meV per atom above the crystal.", "The relaxed crystal is itself among the listed phases, one from OQMD.", "No moments survive from a start with parallel spins.", "The band gap is direct, at A."]}, "run_times": {"relaxation_and_ground_state": ["The learned potential PET-MAD, first guess at the structure, which DFT may not use (7 atoms): 13 s on 4 vCPUs (AMD EPYC).", "r²SCAN single point, 2 runs (7 atoms): 8 s (48 k-points, spin-polarised) and 12 s (216 k-points) on 4 vCPUs (Intel Xeon).", "r²SCAN relaxation (7 atoms, 48 k-points, 4 steps): 10 s on 4 vCPUs (Intel Xeon).", "r²SCAN single point with band energies, 3 runs (7 atoms, 48 k-points): from 8 s (bands at 17 k-points) to 13 s (bands at 60 k-points) on 4 vCPUs (Intel Xeon), summing to 29 s.", "Together these used 4.8 vCPU-minutes."]}}